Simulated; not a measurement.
{"formula": "TiO2", "space_group": "P2_1/c", "property": "surface energy and band edges", "of": {"face": "(0 0 1)", "termination": "O, with O at 0.55 Å and Ti at 0.88 Å beneath it as cut"}, "method": {"name": "r²SCAN on a slab, with HSE06 for the band edges that are marked so", "program": "dft", "known_error": "In our tests on ten faces, ionisation energies were on average 0.4 eV off in HSE06 and 0.8 in r²SCAN, and up to 1.1 and 1.7 too low (MgO), and seven faces' affinities 0.3 and 0.4 eV off on average, and up to 0.9 and 1.2; the surface energy is untested."}, "notes": ["The cut breaks 25.7 Ti–O (2.03 to 2.22 Å) bonds per nm², for the two new faces together.", "The slab is bare and stoichiometric. A learned potential (PET-OMat) chose its cut and starting positions, from which r²SCAN relaxed it, with its middle held. A reconstruction may have been missed.", "The remaining notes are on the crystal's structure and ground state.", "The gap in r²SCAN is typically 20 to 30% too narrow, by our tests."], "caution": "Some of these results are doubtful; see the notes after them.", "structure": {"cell": {"a": 4.804, "b": 4.866, "c": 5.04, "beta": 99.87}, "sites": [["Ti", "4e", 0.223, 0.0545, 0.2855], ["O", "4e", 0.0537, 0.742, 0.5366], ["O", "4e", 0.4365, 0.1777, 0.6477]], "relaxed_in": "r²SCAN", "starting_structure": "a calculated one from the Materials Project", "slab": {"atoms": 60, "thickness_A": 24.8, "surface_cell": {"a": 4.8, "b": 4.87, "gamma": 90.0}}}, "values": {"surface_energy_J_per_m2": 1.07, "ionisation_energy_eV": 7.85, "electron_affinity_eV": 5.16, "ionisation_energy_hse06_eV": 8.58, "electron_affinity_hse06_eV": 4.74, "gap_at_face_eV": 2.7, "tensile_surface_stress_averaged_over_directions_N_per_m": 1.8, "outer_atoms_move_out_from_slab_middle_A": {"O": -0.05}}, "measured": ["Measured on TiO2 (rutile, P42/mnm): electron affinity 4 eV (single crystal, vacuum-reduced n-type, derived using Au work function 4.9 eV, Au Schottky barrier height).", "Measured on TiO2 (phase not stated): electron affinity 4 eV.", "Measured on TiO2 (P42/mnm): ionisation energy 7.36 eV (single crystal, (001) face, photoelectron spectroscopy).", "Measured on TiO2 (rutile, P42/mnm): mean surface energy 2.2 J/m² (calorimetry).", "Measured on TiO2 (rutile, P42/mnm): mean surface energy 2.2 J/m² (anhydrous surface)."], "ground_state": {"method": "r²SCAN", "program": "dft", "energy_above_hull_meV_per_atom": 41, "magnetic_order": "none"}, "notes_on_the_results": {"notes": ["The surface stress isn't converged with thickness: a thinner slab gives 2.3 N/m.", "The remaining notes are on the crystal's structure and ground state.", "The crystal lies 41 meV per atom above another structure of this formula, a measured one (COD 7206075) in space group I4_1/amd.", "Another structure of this formula, a measured one (COD 9001681) in space group P4_2/mnm, lies 27 meV per atom below the crystal."]}, "run_times": {"this_property": ["The learned potential PET-OMat, first guess at the structure, which DFT may not use (12 atoms): 12 s on 4 vCPUs (AMD EPYC).", "The learned potential PET-OMat, screening and relaxations of candidate slabs, 4 runs (at most 128 atoms): from 60 s (1 face) to 8.1 min (14 faces) on 16 vCPUs (AMD EPYC), summing to 13 min.", "r²SCAN relaxation in a fixed cell, 6 runs (cell with vacuum): from 17 s (36 atoms, 16 k-points, 6 steps) to 2.3 min (120 atoms, 8 k-points, 8 steps) on 16 vCPUs (AMD EPYC), summing to 5.3 min.", "r²SCAN single point, 7 runs (cell with vacuum): from 10 s (36 atoms, 20 k-points) to 68 s (120 atoms, 12 k-points) on 16 vCPUs (AMD EPYC), summing to 3.5 min.", "r²SCAN single point, 5 runs: from 6 s (12 atoms, 5×5×5 k-mesh) to 18 s (36 atoms, 9 k-points, cell with vacuum) on 4 vCPUs (AMD EPYC), summing to 55 s.", "r²SCAN single point with band energies, 3 runs (cell with vacuum): from 47 s (60 atoms, 20 k-points, bands at 28 k-points) to 4.5 min (120 atoms, 12 k-points, bands at 22 k-points) on 16 vCPUs (AMD EPYC), summing to 6.5 min.", "r²SCAN single point with band energies, 2 runs (12 atoms, bands at 1 k-point): 5 s (90 k-points) and 5 s (64 k-points) on 4 vCPUs (AMD EPYC).", "HSE06 single point with band energies (12 atoms, 90 k-points, bands at 5 k-points): 19 s on 16 vCPUs (AMD EPYC).", "HSE06 single point, 3 runs (cell with vacuum): from 3.0 min (36 atoms, 9 k-points) to 24 min (72 atoms, 6 k-points) on 16 vCPUs (AMD EPYC), summing to 30 min.", "Together these used 16 vCPU-hours.", "These runs were for 3 cuts of its faces together."]}}